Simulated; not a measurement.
{"formula": "Ba3Ga2Ge4O14", "space_group": "P321", "property": "dielectric response", "method": {"name": "r²SCAN perturbation theory, at 0 K", "program": "dft", "known_error": "In our tests against measurements, in r²SCAN, electronic permittivities of main-group and closed-shell compounds were typically 4% too high (65 crystals), and static ones under 20 were 4% off (85, mostly measured at room temperature)."}, "notes": ["The indices and the reflectance, at normal incidence, hold well below the gap and above the vibrations, and the polarisability is by Clausius and Mossotti's relation. A single permittivity is a mean over directions, and the single index and the reflectance follow from the mean electronic permittivity. The principal indices are listed lowest first, and the birefringence is their spread.", "Tensors have x along a and y in the plane of a and b, and a Born tensor is that of the atom at its site's listed position, with a row for each direction of the field. An element's sites are numbered in the structure's order.", "The listed frequencies are harmonic, at Γ and transverse, with each degenerate set given once. Stability away from Γ wasn't calculated.", "The static permittivity is for a cell that keeps its shape, so it leaves out any part from a piezoelectric strain.", "The remaining notes are on the crystal's structure and ground state.", "The gap in r²SCAN is typically 20 to 30% too narrow, by our tests."], "structure": {"cell": {"a": 8.617, "c": 5.009}, "sites": [["Ba", "3e", 0.4278, 0, 0], ["Ga", "2d", "1/3", "2/3", 0.5015], ["Ge", "1a", 0, 0, 0], ["Ge", "3f", 0.7559, 0, 0.5], ["O", "2d", "1/3", "2/3", 0.8537], ["O", "6g", 0.0975, 0.2042, 0.7706], ["O", "6g", 0.1649, 0.7177, 0.3532]], "relaxed_in": "r²SCAN", "starting_structure": "a calculated one from the Open Quantum Materials Database"}, "values": {"static_permittivity": 10.2, "electronic_permittivity": 3.41, "ionic_permittivity": 6.83, "refractive_index": 1.85, "principal_refractive_indices": [1.844, 1.849, 1.849], "birefringence": 0.005, "reflectance_below_the_gap": 0.089, "electronic_polarisability_Å3_per_formula_unit": 34.3, "static_permittivity_tensor": [[10.4, 0, 0], [0, 10.4, 0], [0, 0, 9.9]], "electronic_permittivity_tensor": [[3.42, 0, 0], [0, 3.42, 0], [0, 0, 3.4]], "born_charges_e": [{"site": "Ba", "mean": 2.72, "tensor": [[2.75, 0, 0], [0, 3.03, 0.04], [0, 0.04, 2.39]]}, {"site": "Ga", "mean": 2.74, "tensor": [[2.78, -0.03, 0], [0.03, 2.78, 0], [0, 0, 2.66]]}, {"site": "Ge1", "mean": 4.16, "tensor": [[3.75, 0, 0], [0, 3.75, 0], [0, 0, 4.99]]}, {"site": "Ge2", "mean": 3.45, "tensor": [[3.68, 0, 0], [0, 3.35, 0.35], [0, -0.31, 3.31]]}, {"site": "O1", "mean": -2.05, "tensor": [[-2.04, 0, 0], [0, -2.04, 0], [0, 0, -2.06]]}, {"site": "O2", "mean": -2.0, "tensor": [[-1.79, -0.1, 0.51], [-0.11, -1.98, 0.48], [0.51, 0.35, -2.24]]}, {"site": "O3", "mean": -2.01, "tensor": [[-2.8, 0.28, 0.12], [0.27, -1.58, -0.05], [0.02, -0.07, -1.64]]}], "infrared_active_frequencies_cm-1": [87, 92, 96, 111, 116, 125, 138, 163, 165, 170, 200, 206, 234, 259, 261, 266, 286, 305, 328, 337, 359, 427, 464, 478, 478, 524, 531, 685, 709, 717, 729, 749, 800, 820], "permittivity_that_each_adds": [0.08, 0.9, 0.02, 0.03, 0.87, 0.08, 0.0, 0.17, 0.05, 0.0, 0.03, 0.32, 1.01, 0.05, 0.02, 0.02, 1.25, 0.03, 0.37, 0.11, 0.26, 0.02, 0.0, 0.2, 0.02, 0.21, 0.03, 0.27, 0.13, 0.1, 0.14, 0.02, 0.01, 0.01], "other_optical_frequencies_cm-1": [100, 153, 205, 271, 362, 456, 539, 724, 791, 835], "highest_polar_longitudinal_frequency_cm-1": 830}, "ground_state": {"method": "r²SCAN", "program": "dft", "energy_above_hull_meV_per_atom": 14, "magnetic_order": "none"}, "notes_on_the_results": {"notes": ["Of the 6.83 that the ions add to the mean permittivity, 1.25 comes from the vibration at 286 cm⁻¹ (kinetic energy 72% O and 18% Ga), 1.01 from that at 234 cm⁻¹ (52% O and 45% Ge) and 0.90 from that at 92 cm⁻¹ (42% O, 34% Ba and 24% Ge). The polar vibrations' mean frequency, weighted by what each adds and taken over inverse squares, is 166 cm⁻¹.", "The lowest optical vibration's kinetic energy is 93% Ba, and the highest one's 94% O."]}, "run_times": {"this_property": ["r²SCAN DFPT Γ-point phonons, permittivity and Born charges with their ground state (23 atoms, 36 k-points, further k-points of its own for the field's response): 90 s on 16 vCPUs (Intel Xeon)."]}}